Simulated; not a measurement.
{"formula": "NaScZrO4", "space_group": "Pmc2_1", "property": "refractive index and optical absorption", "method": {"name": "r²SCAN by independent particles, moved to HSE06's gap, without excitons, local fields, phonons or spin–orbit coupling", "program": "dft", "known_error": "In our tests on 54 crystals with direct gaps over 1.2 eV, it missed the refractive index measured below the gap by 3% on average, while Abbe numbers were about a quarter too high, and absorption near the edge was often only half the measured."}, "notes": ["The remaining notes are on the crystal's structure and ground state.", "The gap in r²SCAN is typically 20 to 30% too narrow, by our tests."], "values": {"refractive_index_at_long_wavelengths": 1.94, "electronic_permittivity": 3.77, "refractive_index_at_589_nm": 1.98, "refractive_index_at_589_nm_by_polarisation": {"along a": 2.02, "along b": 1.97, "along c": 1.94}, "birefringence_at_long_wavelengths": 0.081, "birefringence_at_589_nm": 0.085, "abbe_number": 39, "onset_of_direct_absorption_at_1_per_μm_eV": 5.71, "onset_above_band_gap_eV": 0.24, "onset_of_direct_absorption_at_10_per_μm_eV": 6.32, "direct_absorption_at_589_nm_per_μm": 0, "efficiency_of_an_ideal_solar_cell_0.5_μm_thick_by_direct_absorption_percent": 0.0}, "structure": {"cell": {"a": 3.192, "b": 11.227, "c": 9.517}, "sites": [["Na", "2a", 0, 0.1071, 0], ["Na", "2b", 0.5, 0.3971, 0.4902], ["Sc", "2a", 0, 0.1375, 0.6746], ["Sc", "2a", 0, 0.359, 0.1685], ["Zr", "2b", 0.5, 0.1434, 0.3246], ["Zr", "2b", 0.5, 0.3613, 0.8152], ["O", "2a", 0, 0.0351, 0.2636], ["O", "2a", 0, 0.2651, 0.3645], ["O", "2a", 0, 0.3256, 0.6731], ["O", "2a", 0, 0.4055, 0.9521], ["O", "2b", 0.5, 0.0947, 0.5363], ["O", "2b", 0.5, 0.1769, 0.8174], ["O", "2b", 0.5, 0.2354, 0.1323], ["O", "2b", 0.5, 0.4685, 0.2278]], "relaxed_in": "r²SCAN", "starting_structure": "a calculated one from the Materials Project"}, "ground_state": {"method": "r²SCAN", "program": "dft", "energy_above_hull_meV_per_atom": 15, "magnetic_order": "none"}, "notes_on_the_results": {"notes": ["Every transition is moved up by 1.09 eV, which makes the least direct gap 5.49 eV, as in HSE06. The band gap in HSE06 is 5.47 eV, and without phonons nothing is absorbed between the two.", "The transition across r²SCAN's least direct gap, at Γ, is weak: its Kane energy 2|p|²/m is 0.02 eV, as a mean over polarisations (0.00 along a, 0.04 along b and 0.01 along c). That is summed over the 2 transitions within about 0.03 eV of the lowest. The first transition at that point whose mean Kane energy is 1 eV or more lies 1.00 eV higher.", "Some polarisation reaches 1 per μm at 5.66 eV, and at 5.79 eV all of them do, a spread of 0.13 eV. By axis, it is first reached at 5.79 eV along a, 5.66 eV along b and 5.69 eV along c.", "Up to 12 eV, the mean ε₂, smoothed by 0.1 eV, has peaks of 5.8 at 7.0 eV and 6.2 at 9.9 eV.", "The onsets share the error of HSE06's gap. In our tests on crystals other than halides to which it gave 4 to 6 eV, HSE06 missed 14 measured band gaps by 0.4 eV on average, nearly always too narrow, and 28 edges of absorption by as much, either way."]}, "run_times": {"this_property": ["HSE06 single point with band energies (28 atoms, 24 k-points, bands at 3 k-points): 17 s on 16 vCPUs (AMD EPYC).", "r²SCAN single point with independent-particle optics (28 atoms, 60 k-points, 30-point k-mesh for the optics, 229 bands, k·p interpolation between the k-points): 3.5 min on 4 vCPUs (Intel Xeon).", "r²SCAN single point with independent-particle optics (28 atoms, 60 k-points, 1 k-point for the optics, 86 empty bands): 93 s on 4 vCPUs (Intel Xeon).", "Together these used 25 vCPU-minutes."]}}